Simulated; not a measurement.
{"formula": "Rh2Sn", "space_group": "Pnma", "property": "electric field gradients and quadrupole couplings", "method": {"name": "r²SCAN", "program": "dft", "known_error": "In our tests on 74 crystals, none a known magnet or with a U, 83 quadrupole couplings lay typically 10% from the measured ones, but small ones can be far off, and in four salts with nearly degenerate d orbitals Fe's Mössbauer splittings were mostly 1.6 to 3 times too large."}, "notes": ["The gradients are for atoms at rest. Vzz is the tensor's principal value of largest size. A site's number counts its element's sites in the structure's order.", "Spin–orbit coupling is left out, which can move the gradients at and beside Sn. In our tests it moved some heavy elements' by next to nothing, and Bi's in Bi₂Se₃ by over half.", "The gradients are those of the magnetic state, whose order, uneven filling of the orbitals or slight distortion can give a site a gradient or an asymmetry that the structure's symmetry forbids. Where it makes a site's atoms differ, the largest is given."], "caution": "Some of these results are doubtful; see the notes after them.", "structure": {"cell": {"a": 5.544, "b": 4.235, "c": 8.039}, "sites": [["Rh", "4c", 0.0463, 0.25, 0.2245], ["Rh", "4c", 0.1688, 0.25, 0.5694], ["Sn", "4c", 0.1907, 0.25, 0.8988]], "relaxed_in": "r²SCAN", "starting_structure": "a measured one from the Crystallography Open Database"}, "values": {"sites": {"Rh1": {"Vzz_1e21_V_per_m2": -3.08, "asymmetry": 0.01, "Vzz_axis": "at 78° to its shortest bond (to Sn)"}, "Rh2": {"Vzz_1e21_V_per_m2": 2.43, "asymmetry": 0.81, "Vzz_axis": "towards a neighbouring Sn"}, "Sn": {"Vzz_1e21_V_per_m2": 10.1, "asymmetry": 0.13}}}, "ground_state": {"method": "r²SCAN", "program": "dft", "energy_above_hull_meV_per_atom": 0, "magnetic_order": "ferromagnetic", "kind_of_order_is_decided_in_this_method": false}, "notes_on_the_results": {"notes": ["By Löwdin's projections, Rh1's d orbitals hold 8.41 electrons, and dxy + dx²−y² − (dxz + dyz)/2 − dz² is +0.03, with z along the axis of Vzz; Rh2's d orbitals hold 8.47 electrons, and dxy + dx²−y² − (dxz + dyz)/2 − dz² is −0.02, with z along the axis of Vzz. These counts move charge from anions to cations, so they compare only between sites with like neighbours, and to about 0.03 electron. A positive imbalance makes Vzz more positive, but uneven p orbitals, which aren't counted, often outweigh it.", "At Sn, a coarser mesh of k-points may change the gradient by up to a quarter, or by 0.04 × 10²¹ V/m² where it is small.", "Where the asymmetry is near 1, Vzz's sign and axis say little.", "The remaining notes are on the crystal's structure and ground state.", "The magnetic order is undecided, since the lowest states are too close to rank with confidence. DFT often gives a metal weak moments that the real one lacks, so this one's may not be real."]}, "run_times": {"this_property": ["r²SCAN single point with electric field gradients, 2 runs (12 atoms, spin-polarised): 38 s (490 k-points) and 41 s (960 k-points) on 16 vCPUs (AMD EPYC).", "r²SCAN single point (12 atoms, 490 k-points, spin-polarised): 64 s on 16 vCPUs (AMD EPYC).", "Together these used 38 vCPU-minutes."]}}